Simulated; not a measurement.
{"formula": "KCrO3Cl", "space_group": "P2_1/c", "property": "relaxed structure and formation energy", "method": {"name": "r²SCAN", "program": "dft", "known_error": "On oxides and halides in our tests, it missed measured formation enthalpies by 0.07 eV per atom and volumes by 1% on average. Its competing phases and elements may have used one too. Put on one zero, their energies agreed within 0.13 meV per atom in nine of ten, but about one magnetic run in fifty ended in another state."}, "notes": ["The hull is built from a list of measured and predicted phases of these elements, in the same method. Most of those were relaxed by a learned potential and then loosely by DFT, which in a few left the potential's cell as it was.", "In our tests the cohesive energies of 22 transition metals missed by 0.4 eV per atom on average, and a compound carries its elements' errors in proportion.", "A label such as O1 counts that element's sites, in the structure's order.", "The formation energy is relative to bcc K, antiferromagnetic bcc Cr, Cl₂ molecules and O₂ molecules.", "Our list of phases has no other structure of this formula, so none was compared.", "In a chromate or an alkali metal's vanadate, the gap in r²SCAN can be too wide, as four were by 15 to 23% in our tests."], "values": {"formation_energy_eV_per_atom": -1.875, "energy_above_hull_meV_per_atom": 9, "cohesive_energy_eV_per_atom": 4.23, "band_gap_eV": 3.1, "gap_is_direct": false, "least_direct_gap_eV": 3.13, "density_g_per_cm3": 2.55, "volume_Å3_per_atom": 18.95, "magnetic_order": "none", "dimensions_of_bonding": 3, "is_polar": false, "nearest_neighbours_Å": {"Cr–O": 1.6, "Cr–Cl": 2.17, "K–O": 2.75}, "neighbours": {"K": "8 O (7 at 2.75 to 2.93 and 1 at 3.31 Å), 2 Cl at 3.45 and 3.52 Å and 1 Cr at 3.51 Å [1 more Cl at 3.95 Å]", "Cr": "3 O at 1.60 Å and 1 Cl at 2.17 Å [CrO₃Cl tetrahedron]", "Cl": "1 Cr at 2.17 Å and 2 K at 3.45 and 3.52 Å", "O1": "1 Cr at 1.60 Å and 3 K (1 at 2.82, 1 at 2.87 and 1 at 2.93 Å)", "O2": "1 Cr at 1.60 Å and 3 K (1 at 2.81, 1 at 2.92 and 1 at 3.31 Å)", "O3": "1 Cr at 1.60 Å and 2 K at 2.75 and 2.87 Å"}, "lowest_mixture_of_other_formulas": [{"formula": "KCr3O8", "space_group": "C2/m", "share_of_atoms": 0.4, "formation_energy_eV_per_atom": -2.062, "structure_is_from": "the Materials Project"}, {"formula": "K2Cr2O7", "space_group": "C2/c", "share_of_atoms": 0.367, "formation_energy_eV_per_atom": -2.031, "structure_is_from": "the Materials Project"}, {"formula": "KCl3", "space_group": "Pnma", "share_of_atoms": 0.2, "formation_energy_eV_per_atom": -1.2, "structure_is_from": "our own calculations"}, {"formula": "KCl", "space_group": "Fm-3m", "share_of_atoms": 0.033, "formation_energy_eV_per_atom": -2.238, "structure_is_from": "the Materials Project"}], "energy_above_that_mixture_meV_per_atom": 9}, "measured": ["Measured at an unlisted temperature: a = 7.838 Å, b = 7.493 Å, c = 7.812 Å and β = 91.40° (Kolitsch, Acta Crystallographica E, 2002; COD 2201254). The relaxed volume is 0.8% smaller. In the measured cell, the relaxed fractional coordinates put every atom within 0.22 Å of its measured place. One K atom's 2 nearest Cl in the measured crystal lie at a mean of 3.37 Å, and in the relaxed one the same atoms lie at a mean of 3.48 Å. Either the calculation or the measurement may be at fault, since published coordinates are often much less sure than the cell.", "Measured: density 2.497 g/cm³ (312 K).", "Measured: volume 19.11 Å³/atom (293 K, diffraction).", "Measured: volume 18.98 Å³/atom (diffraction)."], "structure": {"cell": {"a": 8.099, "b": 7.273, "c": 7.732, "beta": 93.12}, "sites": [["K", "4e", 0.1737, 0.1433, 0.141], ["Cr", "4e", 0.2214, 0.623, 0.1368], ["Cl", "4e", 0.4485, 0.7193, 0.6533], ["O", "4e", 0.0709, 0.7336, 0.619], ["O", "4e", 0.2089, 0.5026, 0.3087], ["O", "4e", 0.2213, 0.0105, 0.4726]], "relaxed_in": "r²SCAN", "before_relaxation": {"source": "a measured one from the Crystallography Open Database", "space_group": "P2_1/c", "cell": {"a": 7.838, "b": 7.493, "c": 7.812, "beta": 91.4}, "sites": [["K", "4e", 0.1987, 0.1396, 0.1313], ["Cr", "4e", 0.2176, 0.6244, 0.1251], ["Cl", "4e", 0.4524, 0.7169, 0.6405], ["O", "4e", 0.0634, 0.7374, 0.6094], ["O", "4e", 0.2035, 0.5072, 0.2951], ["O", "4e", 0.2236, 0.0052, 0.4626]]}}, "notes_on_the_results": {"notes": ["DFT reaches this structure both by itself and after a learned potential has taken the relaxation's first steps. No distortion of lower symmetry was looked for, except any that an order of spins or orbitals brings, so the crystal may be unstable against one.", "No moments survive from a start with parallel spins.", "The band gap is indirect, from the zone-boundary point k = (0.5, 0.5, 0) to the zone-boundary point k = (0.5, 0, 0). The least direct gap lies at the zone-boundary point k = (0.5, 0, 0). Here k is in the reciprocal axes of the conventional cell."]}, "run_times": {"relaxation_and_ground_state": ["The learned potential PET-OMat, first guess at the structure, which DFT may not use (24 atoms): 10 s on 4 vCPUs (Intel Xeon).", "r²SCAN single point, 2 runs (24 atoms, 3×3×3 k-mesh, spin-polarised): 11 to 12 s each on 16 vCPUs (AMD EPYC).", "r²SCAN relaxation, 5 runs (24 atoms): from 8 s (24 k-points, 2 steps) to 19 s (3×3×3 k-mesh, 10 steps) on 16 vCPUs (AMD EPYC), summing to 68 s.", "r²SCAN single point with band energies, 2 runs (24 atoms, 24 k-points): 11 s (bands at 74 k-points) and 11 s (bands at 26 k-points) on 16 vCPUs (AMD EPYC).", "Together these used 31 vCPU-minutes."]}}